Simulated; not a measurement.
{"formula": "Sc4Zr2Sn3C3", "space_group": "C2/c", "property": "relaxed structure and formation energy", "method": {"name": "r²SCAN", "program": "dft", "known_error": "On alloys and other crystals with few anions or none in our tests, it missed measured formation enthalpies by 0.05 eV per atom and volumes by 1.5% on average. Its competing phases and elements may have used any of our builds. Put on one zero, their energies agreed within 0.13 meV per atom in nine of ten, but about one magnetic run in fifty ended in another state."}, "notes": ["A learned potential took the relaxation's first steps, and DFT finished it. No distortion of lower symmetry was looked for, except any that an order of spins or orbitals brings, so the crystal may be unstable against one.", "The values with spin–orbit coupling rest on a further run, with no atom moved. All the others leave it out.", "The hull is built from a list of measured and predicted phases of these elements, in the same method. Most of those were relaxed by a learned potential and then loosely by DFT, which in a few left the potential's cell as it was.", "In our tests the cohesive energies of 22 transition metals missed by 0.4 eV per atom on average, and a compound carries its elements' errors in proportion.", "The states at the Fermi level are averaged over about 0.1 eV.", "A label such as Sc1 counts that element's sites, in the structure's order.", "Our list of phases has no other structure of this formula, so none was compared.", "r²SCAN puts grey tin, the reference for Sn, about 0.1 eV per atom too far below white tin, the metal (against the real difference in Mehl et al., arXiv:2010.07168). So a metal's formation energy can be about 0.1 eV too high for each Sn atom, as our fit to measured intermetallics also finds, with a wide scatter. That changes its energy above the hull only where elemental Sn is a competing phase."], "values": {"formation_energy_eV_per_atom": -0.83, "energy_above_hull_meV_per_atom": 3, "cohesive_energy_eV_per_atom": 5.84, "band_gap_eV": 0.0, "states_at_fermi_level_per_eV_per_atom": 0.3, "unenhanced_sommerfeld_coefficient_mJ_per_K2_per_mol_of_atoms": 0.7, "density_g_per_cm3": 5.75, "volume_Å3_per_atom": 18.16, "magnetic_order": "none", "formation_energy_with_spin_orbit_eV_per_atom": -0.83, "band_gap_with_spin_orbit_eV": 0.0, "states_at_fermi_level_with_spin_orbit_per_eV_per_atom": 0.3, "dimensions_of_bonding": 3, "is_polar": false, "nearest_neighbours_Å": {"Zr–C": 2.26, "Sc–C": 2.31, "Sc–Sn": 3.13}, "neighbours": {"Sc1 and Sc2": "3 C at 2.31 to 2.32 Å, 5 Sc at 3.12 to 3.41 Å, 4 Zr at 3.13 to 3.41 Å and 3 Sn at 3.13 to 3.14 Å", "Zr": "3 C (2 at 2.26 and 1 at 2.27 Å), 8 Sc at 3.13 to 3.41 Å, 1 Zr at 3.13 Å and 3 Sn (1 at 3.14 and 2 at 3.15 Å)", "Sn1 and Sn2": "4 Sc at 3.13 to 3.14 Å, 2 Zr at 3.14 to 3.15 Å and 6 Sn at 3.35 to 3.39 Å [anticuboctahedron]", "C1": "2 Zr at 2.27 Å and 4 Sc at 2.31 Å [CZr₂Sc₄ octahedron, angles 85 to 95°]", "C2": "2 Zr at 2.26 Å and 4 Sc (2 at 2.31 and 2 at 2.32 Å) [CZr₂Sc₄ octahedron, angles 84 to 97°]"}, "lowest_mixture_of_other_formulas": [{"formula": "Sc2SnC", "space_group": "P6_3/mmc", "share_of_atoms": 0.333, "formation_energy_eV_per_atom": -0.786, "structure_is_from": "OQMD"}, {"formula": "Zr4SnC3", "space_group": "P6_3/mmc", "share_of_atoms": 0.333, "formation_energy_eV_per_atom": -0.965, "structure_is_by_analogy": true}, {"formula": "Sc4Sn2C", "space_group": "I4/mmm", "share_of_atoms": 0.292, "formation_energy_eV_per_atom": -0.855, "structure_is_from": "Alexandria"}, {"formula": "Sn", "share_of_atoms": 0.042}], "energy_above_that_mixture_meV_per_atom": 3}, "structure": {"cell": {"a": 10.12, "b": 5.844, "c": 15.119, "beta": 102.93}, "sites": [["Sc", "8f", 0.111, 0.0796, 0.0833], ["Sc", "8f", 0.2203, 0.0856, 0.4167], ["Zr", "8f", 0.0579, 0.4146, 0.918], ["Sn", "4e", 0, 0.9154, 0.25], ["Sn", "8f", 0.1653, 0.4181, 0.2492], ["C", "4c", 0.25, 0.25, 0], ["C", "8f", 0.0806, 0.2581, 0.5]], "relaxed_in": "r²SCAN", "before_relaxation": {"source": "a calculated one from the Open Quantum Materials Database", "space_group": "C2/c", "cell": {"a": 10.131, "b": 5.85, "c": 15.198, "beta": 102.87}, "sites": [["Sc", "8f", 0.111, 0.0797, 0.083], ["Sc", "8f", 0.2206, 0.0854, 0.417], ["Zr", "8f", 0.0578, 0.415, 0.9181], ["Sn", "4e", 0, 0.915, 0.25], ["Sn", "8f", 0.1655, 0.4168, 0.2492], ["C", "4c", 0.25, 0.25, 0], ["C", "8f", 0.0811, 0.2567, 0.5]]}}, "notes_on_the_results": {"notes": ["Through its 3 C, each Sc shares edges with 2 Sc and 1 Zr, and corners with 5 Sc (Sc–C–Sc 93 to 180°) and 4 Zr. Through its 3 C, Zr shares edges with 2 Sc and 1 Zr, and corners with 8 Sc and 1 Zr (Zr–C–Zr 180°). That count leaves out Sn.", "The formation energy is relative to hcp Sc (ferromagnetic in r²SCAN, unlike the real metal; the moments lower that metal by about 40 meV per Sc atom), ω-Zr (lower in r²SCAN than its usual form), grey Sn and graphite.", "No lower state came from starting with parallel spins."]}, "run_times": {"relaxation_and_ground_state": ["The learned potential PET-MAD, first guess at the structure, which DFT may not use (24 atoms): 8 s on 4 vCPUs (AMD EPYC).", "r²SCAN single point, 5 runs (24 atoms): from 7 s (24 k-points, spin-polarised) to 29 s (225 k-points) on 16 vCPUs, summing to 78 s.", "r²SCAN relaxation (24 atoms, 90 k-points, 5 steps): 27 s on 16 vCPUs (AMD EPYC).", "r²SCAN single point with band energies (24 atoms, 120 k-points, bands at 164 k-points): 40 s on 16 vCPUs (AMD EPYC).", "r²SCAN single point with density of states (24 atoms, 50 k-points, 400-point k-mesh for the density of states): 24 s on 16 vCPUs (AMD EPYC).", "r²SCAN+SOC single point with density of states (24 atoms, 50 k-points, 400-point k-mesh for the density of states): 94 s on 16 vCPUs (Intel Xeon).", "Together these used 71 vCPU-minutes."]}}